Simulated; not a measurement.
{"formula": "BaPb3Br4F4", "space_group": "P4mm", "property": "electric field gradients and quadrupole couplings", "method": {"name": "r²SCAN", "program": "dft", "known_error": "In our tests on 74 crystals, 83 quadrupole couplings of various elements lay typically 10% from the measured ones, and within 25% four times in five, though small ones can be far off."}, "notes": ["The gradients are for atoms at rest. Vzz is the tensor's principal value of largest size. A coupling is the size of eQVzz/h, for the isotope's tabulated quadrupole moment Q (Stone, IAEA, INDC(NDS)-0833, 2021). A site's number counts its element's sites in the structure's order.", "Spin–orbit coupling is left out, which can move the gradients at and beside Pb. In our tests it moved some heavy elements' by next to nothing, and Bi's in Bi₂Se₃ by over half.", "We haven't compared a gradient at Pb1, Pb2 and Pb3 with measurement, so the known error doesn't cover it.", "The remaining notes are on the crystal's structure and ground state.", "Without spin–orbit coupling, the gap in r²SCAN of a halide of Tl or Pb is typically about 10% too narrow.", "With spin–orbit coupling a gap in r²SCAN is usually too narrow, so it needn't be nearer the real one than the gap without."], "caution": "Some of these results are doubtful; see the notes after them.", "structure": {"cell": {"a": 4.278, "c": 15.17}, "sites": [["Ba", "1a", 0, 0, 0], ["Pb", "1a", 0, 0, 0.4976], ["Pb", "1b", 0.5, 0.5, 0.1954], ["Pb", "1b", 0.5, 0.5, 0.684], ["Br", "1a", 0, 0, 0.2722], ["Br", "1a", 0, 0, 0.7608], ["Br", "1b", 0.5, 0.5, 0.421], ["Br", "1b", 0.5, 0.5, 0.9125], ["F", "2c", 0.5, 0, 0.101], ["F", "2c", 0.5, 0, 0.5908]], "relaxed_in": "r²SCAN", "starting_structure": "a calculated one, made by putting other elements into a structure from the Materials Project or the Crystallography Open Database and relaxing it with the learned potential PET-OMat"}, "values": {"sites": {"Ba": {"Vzz_1e21_V_per_m2": 1.78, "asymmetry": 0.0, "isotope": "137Ba", "quadrupole_coupling_size_MHz": 10.1, "highest_NQR_line_MHz": 5.07}, "Pb1": {"Vzz_1e21_V_per_m2": 6.86, "asymmetry": 0.0}, "Pb2": {"Vzz_1e21_V_per_m2": 6.98, "asymmetry": 0.0}, "Pb3": {"Vzz_1e21_V_per_m2": 8.05, "asymmetry": 0.0}, "Br1": {"Vzz_1e21_V_per_m2": -6.19, "asymmetry": 0.0, "Vzz_axis": "along c (towards a neighbouring Pb)", "isotope": "79Br", "quadrupole_coupling_size_MHz": 46.2, "highest_NQR_line_MHz": 23.1}, "Br2": {"Vzz_1e21_V_per_m2": -7.6, "asymmetry": 0.0, "Vzz_axis": "along c (towards a neighbouring Ba)", "isotope": "79Br", "quadrupole_coupling_size_MHz": 56.7, "highest_NQR_line_MHz": 28.4}, "Br3": {"Vzz_1e21_V_per_m2": -5.33, "asymmetry": 0.0, "Vzz_axis": "along c (towards a neighbouring Pb)", "isotope": "79Br", "quadrupole_coupling_size_MHz": 39.8, "highest_NQR_line_MHz": 19.9}, "Br4": {"Vzz_1e21_V_per_m2": 0.55, "asymmetry": 0.0, "Vzz_axis": "along c (towards a neighbouring Pb)", "isotope": "79Br", "quadrupole_coupling_size_MHz": 4.13, "highest_NQR_line_MHz": 2.07}, "F1": {"Vzz_1e21_V_per_m2": 2.8, "asymmetry": 0.9}, "F2": {"Vzz_1e21_V_per_m2": -1.02, "asymmetry": 0.11}}}, "ground_state": {"method": "r²SCAN", "program": "dft", "energy_above_hull_meV_per_atom": 12, "magnetic_order": "none"}, "notes_on_the_results": {"notes": ["By Löwdin's projections, Br1's p orbital along the axis of Vzz holds 1.84 electrons, and the two across it 1.79 each on average; Br2's p orbital along the axis of Vzz holds 1.85 electrons, and the two across it 1.79 each on average; Br3's p orbital along the axis of Vzz holds 1.84 electrons, and the two across it 1.80 each on average. These counts move charge from anions to cations, so they compare only between sites with like neighbours, and to about 0.03 electron. In our tests an imbalance of under 0.2 electron followed the gradient poorly.", "Where the asymmetry is near 1, Vzz's sign and axis say little."]}, "run_times": {"this_property": ["r²SCAN single point with electric field gradients (12 atoms, 144 k-points): 25 s on 4 vCPUs (Intel Xeon).", "r²SCAN single point (12 atoms, 144 k-points): 34 s on 4 vCPUs (Intel Xeon).", "Together these used 3.9 vCPU-minutes."]}}